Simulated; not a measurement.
{"formula": "LiAg2CaBr6", "space_group": "P-1", "property": "relaxed structure and formation energy", "method": {"name": "r²SCAN+rVV10", "program": "dft", "known_error": "On compounds with a large volume per atom in our tests, it missed measured formation enthalpies by 0.06 eV per atom and volumes by 1.7% on average. Its competing phases and elements may have used any of our builds. Put on one zero, their energies agreed within 0.13 meV per atom in nine of ten, but about one magnetic run in fifty ended in another state."}, "notes": ["The hull is built from a list of measured and predicted phases of these elements, in the same method. Most of those were relaxed by a learned potential and then loosely by DFT, which in a few left the potential's cell as it was.", "In our tests the cohesive energies of 22 transition metals missed by 0.4 eV per atom on average, and a compound carries its elements' errors in proportion.", "A label such as Br1 counts that element's sites, in the structure's order.", "The formation energy is relative to bcc Li, fcc Ag, fcc Ca and solid Br₂.", "Our list of phases has no other structure of this formula, so none was compared.", "Its gap is called direct or indirect in the zone of the magnetic cell, which is twice as large as the crystal's primitive cell and folds its bands.", "r²SCAN+rVV10 can choose the wrong magnetic order, or give one to a crystal that really has none."], "caution": "Some of these results are doubtful; see the notes after them.", "structure": {"cell": {"a": 6.849, "b": 6.908, "c": 7.434, "alpha": 89.48, "beta": 116.95, "gamma": 117.81}, "sites": [["Li", "1a", 0, 0, 0], ["Ag", "2i", 0.3437, 0.1825, 0.521], ["Ca", "1g", 0, 0.5, 0.5], ["Br", "2i", 0.153, 0.389, 0.2354], ["Br", "2i", 0.1815, 0.2502, 0.7655], ["Br", "2i", 0.5046, 0.9144, 0.7359]], "relaxed_in": "r²SCAN+rVV10", "before_relaxation": {"source": "a calculated one from the Alexandria database", "space_group": "P-1", "cell": {"a": 6.983, "b": 7.041, "c": 7.583, "alpha": 90.19, "beta": 116.35, "gamma": 116.87}, "sites": [["Li", "1a", 0, 0, 0], ["Ag", "2i", 0.3424, 0.1806, 0.5262], ["Ca", "1g", 0, 0.5, 0.5], ["Br", "2i", 0.1554, 0.3807, 0.2425], ["Br", "2i", 0.1765, 0.2521, 0.7636], ["Br", "2i", 0.4966, 0.9079, 0.7252]]}}, "values": {"formation_energy_eV_per_atom": -1.182, "energy_above_hull_meV_per_atom": 40, "cohesive_energy_eV_per_atom": 3.09, "band_gap_eV": 0.08, "gap_is_direct": false, "least_direct_gap_eV": 0.17, "density_g_per_cm3": 4.6, "volume_Å3_per_atom": 26.8, "magnetic_order": "antiferromagnetic", "kind_of_order_is_decided_in_this_method": false, "net_moment_μB_per_formula_unit": 0.0, "dimensions_of_bonding": 3, "is_polar": false, "nearest_neighbours_Å": {"Ag–Br": 2.66, "Li–Br": 2.68, "Ca–Br": 2.85}, "neighbours": {"Li": "6 Br (2 at 2.68, 2 at 2.73 and 2 at 2.80 Å) [LiBr₆ octahedron, angles 86 to 94°]", "Ag": "6 Br at 2.66 to 3.09 Å [AgBr₆ octahedron, uneven bonds, angles 84 to 96°]", "Ca": "6 Br (2 at 2.85, 2 at 2.86 and 2 at 2.93 Å) [CaBr₆ octahedron]", "Br1": "1 Li at 2.68 Å, 2 Ag at 2.72 and 2.97 Å and 1 Ca at 2.86 Å", "Br2": "2 Ag at 2.66 and 3.09 Å, 1 Li at 2.73 Å and 1 Ca at 2.85 Å", "Br3": "2 Ag at 2.73 and 2.77 Å, 1 Li at 2.80 Å and 1 Ca at 2.93 Å"}, "shortest_distances_of_other_pairs_Å": {"Li–Ag": 3.34, "Ag–Ca": 3.85, "Ag–Ag": 3.97}, "lowest_mixture_of_other_formulas": [{"formula": "Ag3Br4", "space_group": "C2/m", "share_of_atoms": 0.467, "formation_energy_eV_per_atom": -0.397, "structure_is_by_analogy": true}, {"formula": "CaBr2", "space_group": "R-3m", "share_of_atoms": 0.3, "formation_energy_eV_per_atom": -2.298, "structure_is_from": "Alexandria"}, {"formula": "LiBr", "space_group": "Fm-3m", "share_of_atoms": 0.2, "formation_energy_eV_per_atom": -1.736, "structure_is_from": "the Materials Project"}, {"formula": "Br2", "share_of_atoms": 0.033}], "energy_above_that_mixture_meV_per_atom": 40}, "notes_on_the_results": {"notes": ["DFT reaches this structure both by itself and after a learned potential has taken the relaxation's first steps. No distortion of lower symmetry was looked for, except any that an order of spins or orbitals brings, so the crystal may be unstable against one.", "Through its 6 Br, Li shares faces with 2 Ag, and corners with 6 Ag and 6 Ca. Through its 6 Br, Ag shares a face with 1 Li, edges with 3 Ag and 3 Ca, and corners with 3 Li. Through its 6 Br, Ca shares edges with 6 Ag, and corners with 6 Li.", "The CaBr₂ in the mixture lies 7 meV per atom below a measured form, which is in space group Pnnm (COD 4031227).", "The magnetic order is undecided, since the lowest states are too close to rank with confidence.", "In r²SCAN+rVV10, a gap as narrow as this crystal's is often half the real one, or less."]}, "run_times": {"relaxation_and_ground_state": ["The learned potential PET-MAD, first guess at the structure, which DFT may not use (10 atoms): 8 s on 4 vCPUs (AMD EPYC).", "r²SCAN+rVV10 single point, 23 runs: from 3 s (10 atoms, 80 k-points, light settings) to 63 s (20 atoms, 196 k-points, spin-polarised) on 16 vCPUs, summing to 4.8 min.", "r²SCAN+rVV10 relaxation, 2 runs (10 atoms, spin-polarised): 22 s (60 k-points, 6 steps) and 28 s (168 k-points, 7 steps) on 16 vCPUs (Intel Xeon).", "r²SCAN+rVV10 single point with band energies, 2 runs (20 atoms, 196 k-points, spin-polarised): 77 s (bands at 261 k-points) and 2.5 min (bands at 130 k-points) on 16 vCPUs (Intel Xeon).", "Together these used 2.5 vCPU-hours."]}}